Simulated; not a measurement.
{"formula": "La2MnZnN", "space_group": "P4/mmm", "property": "magnetic ground state among collinear orders", "method": {"name": "r²SCAN", "program": "dft", "known_error": "On metals of V to Ni other than oxides and halides in our tests, it told rightly whether a magnet has a net moment or is an antiferromagnet in 82 of 96, made strong magnets' net moments 14% too large on average, and gave moments to 13 of 22 that have no magnetic order. Its competing phases and elements may have used any of our builds. Put on one zero, their energies agreed within 0.13 meV per atom in nine of ten, but about one magnetic run in fifty ended in another state."}, "notes": ["The moments are spins alone, and a site's is that within a sphere whose radius is about 0.4 of its atom's shortest bond.", "Plain r²SCAN's moments in the antiferromagnetic metals that we tested were about right where the measured ones are large, but 1 to 2 μB too high where those are about 2 μB or less. Plain r²SCAN also gives moments, small or large, to many metals that have no magnetic order."], "caution": "Some of these results are doubtful; see the notes after them.", "values": {"magnetic_order": "antiferromagnetic", "kind_of_order_is_decided_in_this_method": true, "net_moment_μB_per_formula_unit": 0.0, "site_moments_μB": {"Mn": [2.92, -2.92], "Zn": [0.09, -0.09]}, "list_of_orders": [{"order": "the ground state's order (spins opposed in all of the Mn–Mn pairs at 3.88 Å, none at 5.28 Å and none at 7.47 Å)", "energy_meV_per_magnetic_atom": -227}, {"order": "spins opposed in all of the Mn–Mn pairs at 3.88 Å, 1/4 at 5.28 Å and half at 7.47 Å", "energy_meV_per_magnetic_atom": -213}, {"order": "spins opposed in all of the Mn–Mn pairs at 3.88 Å, half at 5.28 Å and all at 7.47 Å", "energy_meV_per_magnetic_atom": -210}, {"order": "spins opposed in all of the Mn–Mn pairs at 3.88 Å, half at 5.28 Å and half at 7.47 Å", "energy_meV_per_magnetic_atom": -203}, {"order": "parallel spins", "energy_meV_per_magnetic_atom": 0}]}, "structure": {"cell": {"a": 5.284, "c": 3.812}, "sites": [["La", "2e", 0, 0.5, 0.5], ["Mn", "1a", 0, 0, 0], ["Zn", "1c", 0.5, 0.5, 0], ["N", "1b", 0, 0, 0.5]], "relaxed_in": "r²SCAN", "starting_structure": "a calculated one from the Alexandria database"}, "ground_state": {"method": "r²SCAN", "program": "dft", "energy_above_hull_meV_per_atom": 2}, "notes_on_the_results": {"notes": ["By their coarse meshes of k-points, the list's energies can be several meV off.", "Spins are opposed in all of the Mn–Mn pairs at 3.81 Å and in none at 5.28 Å. The spins form alternating (001) layers, 3.8 Å apart. The pairs that N bridges at over 140° are Mn–N–Mn at 3.81 Å (180°), all opposed.", "This is the lowest state found from eight collinear starts. The list's distances and energies, per Mn, are from rougher runs with fewer k-points, on the structure relaxed from parallel spins. With the two compared states relaxed and with the full k-points, this state lies 245 meV per Mn below parallel spins. The list leaves out further states, from −188 up."]}}